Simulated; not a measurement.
{"formula": "GaAlSe3", "space_group": "Cc", "property": "surface energy and band edges", "of": {"face": "(1 1 0)", "terminations": ["Se, with AlSe at 0.86 Å beneath it as cut", "Ga, with Se at 0.64 Å beneath it as cut"]}, "method": {"name": "r²SCAN+rVV10 on a slab", "program": "dft"}, "notes": ["The cut breaks 4.5 Ga–Se (2.45 to 2.46 Å) and 2.3 Al–Se (2.43 Å) bonds per nm², for the two new faces together.", "The slab's two sides differ, so its energy and stress are their means, and any pair of numbers is in the order of the terminations.", "The slab is bare and stoichiometric. A learned potential (PET-OMat) chose its cut.", "The remaining notes are on the crystal's structure and ground state.", "The gap in r²SCAN+rVV10 is typically 20 to 30% too narrow, by our tests."], "caution": "Some of these results are doubtful; see the notes after them.", "structure": {"cell": {"a": 6.671, "b": 11.716, "c": 6.65, "beta": 108.49}, "sites": [["Ga", "4a", 0, 0.2474, 0], ["Al", "4a", 0.0306, 0.4149, 0.5039], ["Se", "4a", 0.3705, 0.0779, 0.6206], ["Se", "4a", 0.3886, 0.2572, 0.1124], ["Se", "4a", 0.3965, 0.4163, 0.6419]], "relaxed_in": "r²SCAN+rVV10", "starting_structure": "a calculated one, made by putting other elements into a structure from the Materials Project or the Crystallography Open Database and relaxing it with the learned potential PET-OMat", "slab": {"atoms": 40, "thickness_A": 22.3, "surface_cell": {"a": 6.65, "b": 6.74, "gamma": 99.0}}}, "values": {"mean_surface_energy_J_per_m2": null, "ionisation_energy_eV": null, "electron_affinity_eV": null}, "ground_state": {"method": "r²SCAN+rVV10", "program": "dft", "energy_above_hull_meV_per_atom": 5, "magnetic_order": "none"}, "notes_on_the_results": {"notes": ["As cut, the slab has an electric field inside, from a polar cut or from charge that passes between its sides, and it wasn't relaxed. Another termination of this face needn't have one. Such a field tilts a slab's levels, and makes its energy depend on its thickness. So its figures are unreliable, and none is given as a value."], "on_the_method": {"known_error": "None applies, since it gives no value."}}, "run_times": {"this_property": ["The learned potential PET-OMat, first guess at the structure, which DFT may not use (10 atoms): 8 s on 4 vCPUs (Intel Xeon).", "The learned potential PET-OMat, screening and relaxations of candidate slabs, 4 runs (at most 128 atoms): from 44 s (1 face) to 6.3 min (15 faces) on 16 vCPUs (AMD EPYC), summing to 14 min.", "r²SCAN+rVV10 single point, 20 runs: from 15 s (40 atoms, 12 k-points, cell with vacuum) to 5.2 min (80 atoms, 45 k-points, cell with vacuum) on 16 vCPUs (AMD EPYC), summing to 27 min.", "r²SCAN+rVV10 single point, 6 runs: from 14 s (10 atoms, 64 k-points) to 28 s (30 atoms, 4 k-points, cell with vacuum) on 4 vCPUs (AMD EPYC), summing to 2.0 min.", "r²SCAN+rVV10 relaxation in a fixed cell, 7 runs (cell with vacuum): from 29 s (30 atoms, 9 k-points, 5 steps) to 2.4 min (40 atoms, 36 k-points, 6 steps) on 16 vCPUs (AMD EPYC), summing to 7.1 min.", "r²SCAN+rVV10 single point with band energies, 3 runs (40 atoms, bands at 20 k-points, cell with vacuum): from 53 s (12 k-points) to 2.1 min (81 k-points) on 16 vCPUs (AMD EPYC), summing to 4.3 min.", "r²SCAN+rVV10 single point with band energies, 2 runs (10 atoms, bands at 1 k-point): 10 s (30 k-points) and 11 s (36 k-points) on 4 vCPUs (AMD EPYC).", "HSE06 single point with band energies (10 atoms, 36 k-points, bands at 2 k-points): 21 s on 16 vCPUs (AMD EPYC).", "HSE06 single point, 3 runs (30 atoms, cell with vacuum): from 36 s (4 k-points) to 2.6 min (12 k-points) on 16 vCPUs (AMD EPYC), summing to 3.8 min.", "Together these used 15 vCPU-hours.", "These runs were for 7 cuts of its faces together."]}}